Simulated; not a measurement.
{"formula": "YbCo2Si2", "space_group": "I4/mmm", "property": "magnetic ground state among collinear orders", "method": {"name": "r²SCAN", "program": "dft", "known_error": "On compounds of Ce, Yb and the actinides in our tests, it told rightly whether a magnet has a net moment or is an antiferromagnet in 29 of 41, and gave moments to 30 of 43 that have no magnetic order."}, "notes": ["The moments are spins alone, and a site's is that within a sphere whose radius is about 0.4 of its atom's shortest bond.", "The values with spin–orbit coupling rest on a further run, with no atom moved and the spins started along c. All the others leave it out.", "r²SCAN binds trivalent Yb too weakly, by about 0.6 eV for each Yb atom beyond its usual error, and divalent YbCl₂ by 0.4, in our tests against measurement. It also puts Yb's filled 4f levels too high, which narrows the gap of a compound of divalent Yb or closes it."], "caution": "Some of these results are doubtful; see the notes after them.", "values": {"magnetic_order": "ferromagnetic", "kind_of_order_is_decided_in_this_method": false, "net_moment_μB_per_formula_unit": 0.33, "magnetisation_T": 0.055, "site_moments_μB": {"Yb": 0.34}, "spin_polarisation_at_fermi_level_percent": -52, "with_spin_orbit": {"sizes_of_spin_moments_μB": {"Yb": 0.23}, "net_spin_moment_μB_per_formula_unit": 0.26}, "without_it_on_the_same_k_points": {"sizes_of_spin_moments_μB": {"Yb": 0.36}, "net_spin_moment_μB_per_formula_unit": 0.4}, "list_of_orders": [{"order": "spins opposed in half of the Yb–Yb pairs at 3.83 Å and half at 5.56 Å", "energy_meV_per_magnetic_atom": -0.3}, {"order": "parallel spins", "energy_meV_per_magnetic_atom": 0}, {"order": "spins opposed in none of the Yb–Yb pairs at 3.83 Å and all at 5.56 Å", "energy_meV_per_magnetic_atom": 2.1}, {"order": "no moments", "energy_meV_per_magnetic_atom": 2.4}, {"order": "spins opposed in all of the Yb–Yb pairs at 3.83 Å and half at 5.56 Å", "energy_meV_per_magnetic_atom": 2.6}]}, "measured": ["The measured magnetic order of its Yb atoms is antiferromagnetic, k = (1/4, 1/4, 1), at 0.27 K, by neutron diffraction, on a single crystal (Mufti et al., arXiv:1607.01093, 2016).", "The measured ordered moment of its Yb atoms is 1.42 μB, at 0.43 K, by neutron diffraction, on a powder (Mufti et al., arXiv:1607.01093, 2016). In Yb the orbital moment adds to the spin and is the larger, so the measured moment can't be compared with a calculated spin, and any nearness of the two is chance.", "A real order can be non-collinear, or repeat over a longer distance than any of the few arrangements that are calculated.", "An ordered moment that is measured by neutrons includes the orbital part, and in an antiferromagnet is lowered by zero-point fluctuations of the spins, while a calculated one is the spin within a sphere.", "Measured: ordered moment 1.4 μB (polycrystal, for Yb, Mössbauer spectroscopy).", "Measured: ordered moment 1.42 μB (for Yb, 0.43 K, neutron powder diffraction).", "Measured: saturation moment per atom 0.136 μB (in a saturating field, along c, 0.05 K, Faraday magnetometry).", "Measured: saturation moment per atom 0.28 μB (in a saturating field, along a, 0.05 K, Faraday magnetometry)."], "structure": {"cell": {"a": 3.832, "c": 9.708}, "sites": [["Yb", "2a", 0, 0, 0], ["Co", "4d", 0, 0.5, 0.25], ["Si", "4e", 0, 0, 0.3707]], "relaxed_in": "r²SCAN", "starting_structure": "a calculated one from the Materials Project"}, "ground_state": {"method": "r²SCAN", "program": "dft", "energy_above_hull_meV_per_atom": 0}, "notes_on_the_results": {"notes": ["By their coarse meshes of k-points, the list's energies can be several meV off.", "The polarisation is averaged over about 0.1 eV, and is negative since it favours the minority spin.", "The magnetic order is undecided, since the lowest states are too close to rank with confidence. One of them has opposed spins and no net moment, and the values are for another. DFT often gives a metal weak moments that the real one lacks, so this one's may not be real.", "This is the lowest state found from five collinear starts. The list's distances and energies, per Yb, are from rougher runs with fewer k-points, on the structure relaxed from parallel spins. With the full k-points, and relaxed only where that promised a gain, the best other state lies 0.7 meV per Yb higher.", "Spin–orbit coupling takes the ground state's density of states at the Fermi level from 0.81 to 1.06 per eV per atom. So large a change may come from a sharp peak, and is then unreliable."]}}